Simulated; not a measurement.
{"formula": "SrTaO2N", "space_group": "Ama2", "property": "refractive index and optical absorption", "method": {"name": "r²SCAN by independent particles, moved to HSE06's gap, without excitons, local fields, phonons or spin–orbit coupling", "program": "dft", "known_error": "In our tests on 54 crystals with direct gaps over 1.2 eV, it missed the refractive index measured below the gap by 3% on average, while Abbe numbers were about a quarter too high, and absorption near the edge was often only half the measured."}, "notes": ["The onsets share the error of HSE06's gap. In our tests on 25 oxides of early transition metals to which it gave 2 to 4 eV, HSE06 missed the measured gap, mostly an edge of absorption, by 0.4 eV on average, and was usually too wide.", "The remaining notes are on the crystal's structure and ground state.", "The gap in r²SCAN is typically 20 to 30% too narrow, by our tests.", "With spin–orbit coupling a gap in r²SCAN is usually too narrow, so it needn't be nearer the real one than the gap without."], "caution": "Some of these results are doubtful; see the notes after them.", "structure": {"cell": {"a": 8.034, "b": 8.161, "c": 7.97}, "sites": [["Sr", "4b", 0.25, 0.0016, 0], ["Sr", "4b", 0.25, 0.0029, 0.4896], ["Ta", "8c", 0.008, 0.2586, 0.247], ["O", "4a", 0, 0, 0.2614], ["O", "4b", 0.25, 0.2583, 0.7912], ["O", "8c", 0.0375, 0.2571, 0.5025], ["N", "4a", 0, 0, 0.747], ["N", "4b", 0.25, 0.2445, 0.2176]], "relaxed_in": "r²SCAN", "starting_structure": "a calculated one from the Materials Project"}, "values": {"refractive_index_at_long_wavelengths": 2.44, "electronic_permittivity": 5.96, "refractive_index_at_589_nm": 2.66, "refractive_index_at_589_nm_by_polarisation": {"along a": 2.89, "along b": 2.74, "along c": 2.32}, "birefringence_at_long_wavelengths": 0.328, "birefringence_at_589_nm": 0.571, "abbe_number": null, "onset_of_direct_absorption_at_1_per_μm_eV": 2.3, "onset_above_band_gap_eV": 0.18, "onset_of_direct_absorption_at_10_per_μm_eV": 3.12, "direct_absorption_at_589_nm_per_μm": 0, "efficiency_of_an_ideal_solar_cell_0.5_μm_thick_by_direct_absorption_percent": 15.4}, "ground_state": {"method": "r²SCAN", "program": "dft", "energy_above_hull_meV_per_atom": 0, "magnetic_order": "none"}, "notes_on_the_results": {"notes": ["Every transition is moved up by 0.64 eV, which makes the least direct gap 2.20 eV, as in HSE06. The band gap in HSE06 is 2.13 eV, and without phonons nothing is absorbed between the two.", "The transition across r²SCAN's least direct gap, at Γ, is weak: its Kane energy 2|p|²/m is 0.02 eV, as a mean over polarisations (0.00 along a, 0.00 along b and 0.06 along c). That is summed over the 2 transitions within about 0.03 eV of the lowest. The first transition at that point whose mean Kane energy is 1 eV or more lies 0.69 eV higher.", "Some polarisation reaches 1 per μm at 2.29 eV, and at 3.16 eV all of them do, a spread of 0.87 eV. By axis, it is first reached at 2.29 eV along a, 2.37 eV along b and 3.16 eV along c.", "Up to 9 eV, the mean ε₂, smoothed by 0.1 eV, has peaks of 5.8 at 4.9 eV and 4.8 at 6.8 eV.", "The mean index rises by 0.1279 from 656 to 486 nm, for an Abbe number of 13.0, which doesn't count, since the crystal absorbs at or near those wavelengths.", "Sunlight (AM1.5G) offers 11.9 mA/cm² above the band gap of 2.13 eV, of which a film 500 nm thick on a mirror, with no reflection at its front, absorbs 9.2 by direct transitions. With only the radiative loss of a perfect absorber with that gap, a film's efficiency would be 15.4%.", "Spin–orbit coupling, which is left out, narrows the least direct gap by 0.11 eV, and may move the onsets by as much. The absorption at 589 nm could then be much stronger.", "The remaining notes are on the crystal's structure and ground state.", "The crystal's relaxation began in space group Pm with 20 atoms in the primitive cell, and ended within 0.03 Å of the higher symmetry of space group Ama2."]}, "run_times": {"this_property": ["HSE06 single point with band energies (20 atoms, 60 k-points, bands at 4 k-points): 34 s on 16 vCPUs (AMD EPYC).", "r²SCAN single point with independent-particle optics (20 atoms, 72 k-points, 36-point k-mesh for the optics, 178 bands, k·p interpolation between the k-points): 3.8 min on 4 vCPUs (Intel Xeon).", "r²SCAN single point with independent-particle optics (20 atoms, 72 k-points, 1 k-point for the optics, 69 empty bands): 1.7 min on 4 vCPUs (Intel Xeon).", "Together these used 31 vCPU-minutes."]}}